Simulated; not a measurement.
{"formula": "Na6O(PO4)I", "space_group": "F-43m", "property": "effective masses", "method": {"name": "r²SCAN without spin–orbit coupling or phonons, as the bare bands' conductivity masses, averaged over each edge's carriers at 300 K", "program": "The DFT code and BoltzTraP2 26.3.1", "known_error": "We have no test on bands as narrow as its holes', whose masses depend strongly on the functional, and whose real carriers often hop as small polarons, while in our tests the electrons' masses of 12 semiconductors were 8% off HSE06's."}, "notes": ["The distance to the next band is the least at one k-point, among the states within 0.1 eV of the edge.", "A density-of-states mass gives the effective density of states at 300 K, and can lie under the conductivity mass where a band isn't parabolic.", "Values are capped at 50 mₑ. A heavier mass is only rough, and the interpolation's noise can make it far too light.", "The remaining notes are on the crystal's structure and ground state.", "The gap in r²SCAN is typically 20 to 30% too narrow, by our tests."], "structure": {"cell": {"a": 9.464}, "sites": [["Na", "24f", 0.2353, 0, 0], ["P", "4c", 0.25, 0.25, 0.25], ["O", "4a", 0, 0, 0], ["O", "16e", 0.3449, 0.3449, 0.3449], ["I", "4d", 0.75, 0.75, 0.75]], "relaxed_in": "r²SCAN", "starting_structure": "a calculated one, made by putting other elements into a structure from the Materials Project or the Crystallography Open Database and relaxing it with the learned potential PET-OMat"}, "values": {"electron_mass_mₑ": 0.43, "electron_density_of_states_mass_mₑ": 0.42, "effective_density_of_conduction_states_at_300_K_per_cm3": 6.8e+18, "conduction_bottom_at": "Γ", "distance_to_the_next_conduction_band_eV": 2.51, "hole_mass_mₑ": "over 50", "hole_density_of_states_mass_mₑ": 45, "effective_density_of_valence_states_at_300_K_per_cm3": 7.5e+21, "valence_top_at": "W", "distance_to_the_next_valence_band_eV": 0.0}, "ground_state": {"method": "r²SCAN", "program": "dft", "energy_above_hull_meV_per_atom": 9, "magnetic_order": "none"}, "notes_on_the_results": {"notes": ["Holes, whose edge lies at W: 60 mₑ in all directions. Their density-of-states mass, with all bands and valleys, is 44.6 mₑ. At the edge's own wavevector, the next band lies 0.05 eV lower. Among the states within 0.1 eV of the edge, that vertical distance falls to zero."]}, "run_times": {"this_property": ["r²SCAN single point with band energies, 4 runs (13 atoms, 4×4×4 k-mesh): from 9 s (bands at 10 k-points) to 18 s (bands at 63 k-points) on 4 vCPUs (Intel Xeon), summing to 56 s.", "r²SCAN single point with band energies, 2 runs (13 atoms, 4×4×4 k-mesh, bands at 320 k-points): 15 to 48 s each on 16 vCPUs (Intel Xeon).", "BoltzTraP2, band interpolation and Boltzmann transport (13 atoms, 4 bands, 73 irreducible k-points): 6 s on 4 vCPUs (AMD EPYC).", "Together these used 21 vCPU-minutes."]}}